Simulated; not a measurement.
{"formula": "InOF", "space_group": "Pmmn", "property": "effective masses", "method": {"name": "r²SCAN+rVV10 without spin–orbit coupling or phonons, as the bare bands' conductivity masses, averaged over each edge's carriers at 300 K", "program": "The DFT code and BoltzTraP2 26.3.1", "known_error": "In our tests against HSE06 with spin–orbit coupling, r²SCAN's mean masses were 8% off for the electrons of 12 semiconductors and 13% off for the holes of nine, which were mostly too light."}, "notes": ["The layers lie in the ab plane.", "A carrier's mass is the harmonic mean over directions.", "The distance to the next band is the least at one k-point, among the states within 0.1 eV of the edge.", "Coordinates of k are in the reciprocal axes of the conventional cell.", "The remaining notes are on the crystal's structure and ground state.", "The gap of an oxide of Zn, Cd, In or tetravalent Sn in r²SCAN+rVV10 is often half the real one."], "caution": "The crystal's structure or ground state is in some doubt; see the notes after the results.", "values": {"electron_mass_mₑ": 0.3, "electron_masses_by_direction_mₑ": {"along b": 0.28, "along a": 0.29, "along c": 0.33}, "electron_mass_within_layers_mₑ": 0.28, "electron_density_of_states_mass_mₑ": 0.29, "effective_density_of_conduction_states_at_300_K_per_cm3": 4e+18, "conduction_bottom_at": "Γ", "distance_to_the_next_conduction_band_eV": 3.89, "hole_mass_mₑ": 1.7, "hole_masses_by_direction_mₑ": {"along b": 0.74, "along a": 3.1, "along c": 21}, "hole_mass_within_layers_mₑ": 1.2, "hole_density_of_states_mass_mₑ": 12, "effective_density_of_valence_states_at_300_K_per_cm3": 9.9e+20, "valence_top_at": "near k = (0.36, 0.44, 0.47)", "distance_to_the_next_valence_band_eV": 0.0}, "structure": {"origin_choice": 2, "cell": {"a": 3.394, "b": 4.038, "c": 5.577}, "sites": [["In", "2a", 0.25, 0.25, 0.1849], ["O", "2b", 0.25, 0.75, 0.0751], ["F", "2b", 0.25, 0.75, 0.5799]], "relaxed_in": "r²SCAN+rVV10", "starting_structure": "a guess, made by putting other elements into a known structure and scaling its cell"}, "ground_state": {"method": "r²SCAN+rVV10", "program": "dft", "energy_above_hull_meV_per_atom": 70, "magnetic_order": "none"}, "notes_on_the_results": {"notes": ["The remaining notes are on the crystal's structure and ground state.", "The crystal's relaxation moved far from the starting structure.", "The crystal lies 70 meV per atom above another structure of this formula, one from the Materials Project in space group Fddd."]}, "run_times": {"this_property": ["r²SCAN+rVV10 single point with band energies, 6 runs (6 atoms, 120 k-points): from 5 s (bands at 1 k-point) to 16 s (bands at 320 k-points) on 4 vCPUs (Intel Xeon), summing to 65 s.", "BoltzTraP2, band interpolation and Boltzmann transport (6 atoms, 3 bands, 642 irreducible k-points): 8 s on 4 vCPUs (AMD EPYC).", "Together these used 4.9 vCPU-minutes."]}}